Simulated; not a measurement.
{"property": "adsorption energy", "adsorbate": "CH2F2", "adsorbate_name": "difluoromethane", "adsorbate_formula": "CH2F2", "surface": "bare NiSi(010), in the setting Pnma, whose b is the shortest axis", "series": ["Adsorption of the fluoromethanes on bare NiSi(010), in the setting Pnma, whose b is the shortest axis, changing the number of F", "Adsorption of compounds of C on bare NiSi(010), in the setting Pnma, whose b is the shortest axis, changing the ligands", "Adsorption of CH2F2 on bare silicides and aluminides, changing the compound"], "definition": "The energy of the slab with one adsorbate, less those of the relaxed clean slab and the free adsorbate, so that a negative one means binding. It has no zero-point, thermal or spin–orbit term.", "method": "Plane-wave PAW DFT, with a dipole correction and Gaussian smearing of 0.2 eV, extrapolated to none. r²SCAN+rVV10 relaxed the slabs at a cutoff of 570 eV with a shifted 2×2 mesh, and their energies are single points with a shifted 3×3 mesh. rev-vdW-DF2 and vdW-DF2 each relaxed the lowest structure and its references again, with no search of its own (so a looser form may be lower in it) and with the slab scaled to its own lattice, at 510 eV (570 for vdW-DF2). The free adsorbate is in a box, at Γ with 0.01 eV of smearing. The DFT code's cutoffs are the middle of a smooth edge, and its single points have its search for lower electronic states. The slab's runs have no spin.", "slab": "The slab was cut from the bulk crystal, with 5 atomic layers. The lowest 2 are held at the bulk's places. Its cell has 40 Ni and 40 Si, and one adsorbate on one side, which is 0.89 per nm².", "search": "The learned potential PET-MAD with D3 and another learned potential proposed poses from 208 starts and 48 further moves. DFT took a few steps in 13 trials, and went on to relax 5. The search was for the whole molecule, and didn't look for its reactions, whose products may lie much lower. Starts were put in contact, so a barrier may lie between the gas and a structure here.", "known_errors": "This sort of face wasn't checked against measurements. On others r²SCAN+rVV10 mostly bound small adsorbates too strongly, with mean errors of 23% for atoms, radicals and CO on bare metals, 31% for other molecules there and 41% on bare conducting compounds. Against the RPA on its own structures, on Cu, Ru, Mo and TiN, r²SCAN+rVV10 bound molecules more strongly by 0.42 eV on average (44%, in 38 cases), and atoms and radicals by 0.45 eV (12%, in 17). rev-vdW-DF2 did so by 21% and 13%. In 70 random cases, two searches that were at least as thorough as this one differed by over 0.05 eV in five (by up to 1.2 eV, or about 50%), and in a sixth only one of them found a minimum with the molecule whole. So a lower structure is missed in a few per cent or more. In 25 cases, 1.3 to 2 times the area moved the energy by 0.02 eV on average (1%), and 0.19 at most. On ten metallic faces two more held layers moved CO's and O's energies by 0.06 eV on average (2%), and by 0.13 at most.", "notes": ["This five-layer slab takes a (1×2) distortion of up to 0.5 Å, which is calculated and not a measured one, and an adsorbate can change it.", "The energies here count from a higher, metastable form."], "adsorption_energy_eV": {"r²SCAN+rVV10": -0.32, "rev-vdW-DF2": -0.19, "vdW-DF2": -0.21}, "agreement": "The 3 functionals agree on the sign. They span 0.13 eV, or 41% of r²SCAN+rVV10's value.", "lower_product_from_another_start": {"about": "So in r²SCAN+rVV10 the whole adsorbate is at best metastable. The barrier to this wasn't calculated and may be high, and other products may lie lower.", "binding": "It is split into CH2F (bonded to the surface's Si) and F (bonded to the surface's Si). Within the adsorbate 1 C–F bond opened.", "energy_from_the_same_zero_eV": {"r²SCAN+rVV10": -2.95, "rev-vdW-DF2": null, "vdW-DF2": -2.47}, "why_null": {"rev-vdW-DF2": "In that functional the slab distorted far from the adsorbate, so its energy isn't that of binding alone."}}, "in_r²SCAN+rVV10": {"geometry": {"about": "A bond here is a distance within 0.4 Å of the sum of two covalent radii, or 0.3 Å with H.", "binding": "No atom of it is within bonding distance of the surface, and it has no ordinary hydrogen bond.", "pair_that_comes_nearest_to_a_bond_ang": {"adsorbate F to surface Ni": 2.52}, "height_of_its_lowest_F_over_the_outermost_Ni_and_Si_ang": 2.54, "its_most_changed_bonds_free_and_adsorbed_ang": {"C–F": [[1.359, 1.374], [1.36, 1.357]], "C–H": [[1.092, 1.094], [1.092, 1.09]]}, "largest_move_in_the_slab_but_for_H_ang": {"Ni": 0.09}, "shortest_distance_to_its_periodic_images_ang": 8.32}, "parts_of_the_energy_eV": {"straining_the_slab": 0.01, "straining_the_adsorbate": 0.01, "joining_the_two_in_those_shapes": -0.34}, "rVV10's_term_within_the_whole_eV": -0.17, "bader_charges_e": {"net_on_the_adsorbate's_atoms": -0.05}, "dipole_of_the_free_adsorbate_debye": 1.88, "work_function_clean_and_covered_eV": [4.81, 4.29], "d_band_centre_of_the_clean_site_from_the_fermi_level_eV": {"Ni": -1.97}, "vibrations": {"about": "Harmonic and unscaled. The slab is fixed. Modes against the surface are rough, and those under 100 cm⁻¹ aren't listed.", "free_per_cm": [3103, 3029, 1525, 1446, 1267, 1182, 1109, 1067, 528], "adsorbed_per_cm": [3112, 3015, 1501, 1436, 1262, 1170, 1097, 1012, 522, 150], "change_of_zero_point_energy_on_adsorption_eV": 0.02}, "other_relaxed_structures": [{"binding": "Its F is near enough to the surface's Ni for a long or partial bond.", "closest_bonds": ["adsorbate F (which had bonds to 1 C) to surface Ni, 2.47 Å"], "energy_from_the_same_zero_eV": -0.3}, {"binding": "No atom of it is within bonding distance of the surface, and it has no ordinary hydrogen bond.", "energy_from_the_same_zero_eV": -0.29}], "structure": {"about": "In Å, from the slab's nearest atom, with z along the outward normal.", "cell_ang": [[10.179, 0.0, 0.0], [0.0, 11.095, 0.0], [0.0, 0.0, 24.0]], "adsorbate": ["C -1.55 -0.57 3.04", "H -2.20 0.17 2.56", "H -1.42 -0.44 4.11", "F -0.31 -0.50 2.45", "F -2.05 -1.81 2.80"], "nearest_atoms_of_the_slab": ["Ni 0.00 0.00 0.00", "Ni -2.52 0.73 -0.17", "Si -3.40 -1.44 -0.11", "Si 1.71 -1.45 -0.07", "Si -0.72 2.23 -0.08", "Si -0.85 -4.19 -0.04", "Ni -5.10 -0.02 -0.08", "Ni 2.58 0.72 -0.15", "Si -1.45 -0.88 -1.50", "Si -3.25 3.26 -0.08"]}}, "as_the_other_functionals_relaxed_it": {"rev-vdW-DF2": {"lattice_longer_by_percent": 0.9, "distance_from_its_F_to_Ni_ang": 3.08, "clean_slab's_largest_move_from_r²SCAN+rVV10's_scaled_one_ang": 0.5}, "vdW-DF2": {"lattice_longer_by_percent": 4.0, "distance_from_its_F_to_Ni_ang": 3.25, "clean_slab's_largest_move_from_r²SCAN+rVV10's_scaled_one_ang": 0.5}}, "orbital_levels_from_the_vacuum_eV": {"about": "An empty level within 1.2 eV of the vacuum is left out.", "r²SCAN+rVV10": {"free_adsorbate": {"highest_filled": -8.54}}}, "runs_below": "They are those on the slab with its adsorbate, and any that ran out of memory. The references' had like inputs, and are left out with their warnings. The first steps were stopped after six on purpose, which the DFT code can call a failure.", "run_times": ["relaxations with a learned potential, and not DFT (85 atoms): 29 s on one shared H100.", "search for poses with the learned potential PET-MAD-S 1.6.0 and D3 (85 atoms): 1,135 s on 16 vCPUs (AMD EPYC).", "r²SCAN+rVV10 first steps from several poses in the DFT code, 4 runs (85 atoms): 502 to 2,414 s each on 8 vCPUs (AMD EPYC, Intel Xeon).", "r²SCAN+rVV10 relaxation, 4 runs (85 atoms): 131 to 321 s each on 8 vCPUs (AMD EPYC, Intel Xeon).", "r²SCAN+rVV10 forces at displaced structures, for vibrations, in the DFT code (85 atoms): 2,296 s on 8 vCPUs (Intel Xeon).", "r²SCAN+rVV10 single point, 5 runs (85 atoms): 256 to 1,401 s each on 8 vCPUs (AMD EPYC, Intel Xeon).", "rev-vdW-DF2 relaxation, 2 runs (85 atoms): 104 to 219 s each on 8 vCPUs (AMD EPYC).", "rev-vdW-DF2 single point, 2 runs (85 atoms): 101 to 112 s each on 8 vCPUs (AMD EPYC, Intel Xeon).", "vdW-DF2 relaxation, 2 runs (85 atoms): 340 to 568 s each on 8 vCPUs (AMD EPYC, Intel Xeon).", "vdW-DF2 single point, 2 runs (85 atoms): 84 to 331 s each on 8 vCPUs (AMD EPYC, Intel Xeon)."]}